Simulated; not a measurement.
{"formula": "BaSrF4", "space_group": "R-3m", "property": "refractive index and optical absorption", "method": {"name": "r²SCAN by independent particles, moved to HSE06's gap, without excitons, local fields, phonons or spin–orbit coupling", "program": "dft", "known_error": "In our tests on 54 crystals with direct gaps over 1.2 eV, it missed the refractive index measured below the gap by 3% on average, while Abbe numbers were about a quarter too high, and absorption near the edge was often only half the measured."}, "notes": ["The onsets rest on HSE06's gap, which is too narrow in such halides, and leave out excitons, which lower a real edge and so take back part of that error. In our tests on five, that gap lay from 1.5 eV under the measured edge of absorption to 0.3 above it.", "The remaining notes are on the crystal's structure and ground state.", "The gap of a halide in r²SCAN is typically 25 to 35% too narrow, by our tests."], "structure": {"cell": {"a": 4.244, "c": 20.75}, "sites": [["Ba", "3a", 0, 0, 0], ["Sr", "3b", 0, 0, 0.5], ["F", "6c", 0, 0, 0.1296], ["F", "6c", 0, 0, 0.3801]], "relaxed_in": "r²SCAN", "starting_structure": "a calculated one from the Alexandria database"}, "values": {"refractive_index_at_long_wavelengths": 1.48, "electronic_permittivity": 2.2, "refractive_index_at_589_nm": 1.49, "birefringence_at_long_wavelengths": 0.002, "birefringence_at_589_nm": 0.002, "abbe_number": 97, "onset_of_direct_absorption_at_1_per_μm_eV": 8.79, "onset_above_band_gap_eV": 0.09, "onset_of_direct_absorption_at_10_per_μm_eV": 9.55, "direct_absorption_at_589_nm_per_μm": 0, "efficiency_of_an_ideal_solar_cell_0.5_μm_thick_by_direct_absorption_percent": 0.0}, "ground_state": {"method": "r²SCAN", "program": "dft", "energy_above_hull_meV_per_atom": 17, "magnetic_order": "none"}, "notes_on_the_results": {"notes": ["Every transition is moved up by 1.37 eV, which makes the least direct gap 8.77 eV, as in HSE06. The band gap in HSE06 is 8.70 eV, and without phonons nothing is absorbed between the two.", "The transition across r²SCAN's least direct gap, at Γ, is allowed: its Kane energy 2|p|²/m is 4.44 eV, as a mean over polarisations (4.1 across c and 5.1 along c). That is summed over the 3 transitions within about 0.03 eV of the lowest.", "The polarisations' onsets lie close together: their spread, from where one reaches 1 per μm to where all do, is 0.01 eV.", "Up to 16 eV, the mean ε₂, smoothed by 0.1 eV, has peaks of 3.7 at 12.7 eV, 2.2 at 14.5 eV and 1.9 at 15.3 eV."]}, "run_times": {"this_property": ["HSE06 single point with band energies (6 atoms, 49 k-points, bands at 5 k-points): 19 s on 16 vCPUs (Intel Xeon).", "r²SCAN single point with independent-particle optics (6 atoms, 196 k-points, 60 bands, k·p interpolation between the k-points): 35 s on 4 vCPUs (Intel Xeon).", "r²SCAN single point with independent-particle optics (6 atoms, 196 k-points, 1 k-point for the optics, 27 empty bands): 12 s on 4 vCPUs (Intel Xeon).", "Together these used 8.2 vCPU-minutes."]}}